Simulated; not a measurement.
{"formula": "CsGdCuS3", "space_group": "Cmcm", "property": "magnetic ground state among collinear orders", "method": {"name": "r²SCAN+rVV10", "program": "dft", "known_error": "On compounds whose moments are Gd's in our tests, it told rightly whether a magnet has a net moment or is an antiferromagnet in 74 of 88, and gave a net moment to 14 of the 68 antiferromagnets. Its competing phases and elements may have used any of our builds. Put on one zero, their energies agreed within 0.13 meV per atom in nine of ten, but about one magnetic run in fifty ended in another state."}, "notes": ["The moments are spins alone, and a site's is that within a sphere whose radius is about 0.4 of its atom's shortest bond.", "A label such as S1 counts that element's sites, in the structure's order.", "r²SCAN+rVV10 can give a metal moments that are too large, or that the real one lacks, and can choose the wrong order."], "caution": "Some of these results are doubtful; see the notes after them.", "structure": {"cell": {"a": 4.015, "b": 14.75, "c": 10.667}, "sites": [["Cs", "4c", 0, 0.2655, 0.25], ["Gd", "4a", 0, 0, 0], ["Cu", "4c", 0, 0.5475, 0.25], ["S", "4c", 0, 0.9634, 0.25], ["S", "8f", 0, 0.3806, 0.5609]], "relaxed_in": "r²SCAN+rVV10", "starting_structure": "a calculated one from the Alexandria database"}, "values": {"magnetic_order": "antiferromagnetic", "kind_of_order_is_decided_in_this_method": false, "net_moment_μB_per_formula_unit": 0.0, "site_moments_μB": {"Gd": [6.95, -6.95], "Cu": [0.37, -0.37], "S1": [0.18, -0.18], "S2": [0.12, -0.12]}, "list_of_orders": [{"order": "the ground state's order (spins opposed in none of the Cu–Cu pairs at 4.02 Å, none at 5.51 Å, none of the Gd–Gd pairs at 5.33 Å, all of the Cu–Gd pairs at 3.41 Å and none at 7.19 Å)", "energy_meV_per_magnetic_atom": -0.9}, {"order": "Cu opposed to Gd (spins opposed in none of the Cu–Cu pairs at 4.02 Å, none at 5.51 Å, none of the Gd–Gd pairs at 5.33 Å, all of the Cu–Gd pairs at 3.41 Å and all at 7.19 Å)", "energy_meV_per_magnetic_atom": 0}, {"order": "spins opposed in none of the Cu–Cu pairs at 4.02 Å, none at 5.51 Å, all of the Gd–Gd pairs at 5.33 Å, half of the Cu–Gd pairs at 3.41 Å and half at 7.19 Å", "energy_meV_per_magnetic_atom": 34}, {"order": "spins opposed in all of the Cu–Cu pairs at 4.02 Å, all at 5.51 Å, none of the Gd–Gd pairs at 5.33 Å, half of the Cu–Gd pairs at 3.41 Å and all at 7.19 Å", "energy_meV_per_magnetic_atom": 40}]}, "ground_state": {"method": "r²SCAN+rVV10", "program": "dft", "energy_above_hull_meV_per_atom": 42}, "notes_on_the_results": {"notes": ["By their coarse meshes of k-points, the list's energies can be several meV off.", "The magnetic order is undecided, since the lowest states are too close to rank with confidence. One of them has a net moment of 6.0 μB per formula unit, and the values are for another. Spins are parallel out to 6.68 Å, and opposed in all of the Gd–Gd pairs at 7.64 Å and in none at 8.03 Å. The spins form alternating (010) layers, 7.4 Å apart.", "This is the lowest state found from 11 collinear starts. The list's distances and energies, per Gd, are from rougher runs with fewer k-points, on the structure relaxed from parallel spins. With the full k-points, and relaxed only where that promised a gain, this state lies 0.7 meV per Gd below the state that parallel spins led to. Relaxing this order promised next to no gain, so its structure is the one to which the parallel start relaxed. Some spins of a parallel start turned over by themselves, so there is no relaxed parallel state to compare with. The list leaves out further states, from +35 up."]}}